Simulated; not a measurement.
{"formula": "Hf4FeRu3", "space_group": "Pmmm", "property": "magnetic moments under pressure", "method": {"name": "r²SCAN, from cells of slightly less and more volume with the shape and atoms relaxed, at 0 K", "program": "dft", "known_error": "In our tests of r²SCAN on three strongly magnetic metals, the net moment's fall with pressure was within 12% of the measured one in two of them, but three times too small in YFe₂, and in 29 crystals whose d ln m/d ln V was 1 or more, another meta-GGA found no magnetic order in half, and typically differed by a factor of two in the rest."}, "notes": ["The values leave out spin–orbit coupling.", "The remaining notes are on the crystal's structure and ground state.", "r²SCAN puts the magnetic metals Cr, Fe and Co too low in energy beside many of their compounds, so one that has been made can seem unstable, most of all where that element is among its competing phases.", "r²SCAN can give a metal moments that are too large, or that the real one lacks, and can choose the wrong order."], "values": {"log_moment_slope_with_log_volume": 3.31, "hydrostatic_bulk_modulus_GPa": 196}, "structure": {"cell": {"a": 3.22, "b": 4.535, "c": 9.066}, "sites": [["Hf", "1a", 0, 0, 0], ["Hf", "1c", 0, 0, 0.5], ["Hf", "2r", 0, 0.5, 0.2447], ["Fe", "1f", 0.5, 0.5, 0], ["Ru", "1h", 0.5, 0.5, 0.5], ["Ru", "2s", 0.5, 0, 0.2489]], "relaxed_in": "r²SCAN", "starting_structure": "a calculated one from the Alexandria database"}, "ground_state": {"method": "r²SCAN", "program": "dft", "energy_above_hull_meV_per_atom": 22, "magnetic_order": "antiferromagnetic"}, "notes_on_the_results": {"notes": ["With 2% less and more volume (steps of 0.02 in ln V), and the shape and atoms relaxed, in the same magnetic order, the pressure changes by +4.07 and −3.76 GPa, which is a bulk modulus of 196 GPa. Each 1% of volume changes a by 0.33%, b by 0.33% and c by 0.34%.", "The integral of the spin density's size, which is 0.21 μB per atom, changes by −6.58% when squeezed and by +6.67% when stretched, so d ln m/d ln V is 3.31."]}, "run_times": {"this_property": ["r²SCAN relaxation in a fixed cell, 6 runs (16 atoms, 320 k-points, spin-polarised): from 63 s (1 step) to 3.2 min (2 steps) on 16 vCPUs, summing to 11 min."]}}